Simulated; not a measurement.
{"formula": "Mg6AlS8", "space_group": "Fm-3m", "property": "plasma frequency and Fermi velocity", "method": {"name": "r²SCAN", "program": "The DFT code and BoltzTraP2 26.3.1", "known_error": "In our tests on 28 metals, its plasma frequencies missed the measured ones by 13% in the median and were mostly too high, most of all in the magnets Fe and FeSn, at 1.7 and 2.6 times the measured."}, "notes": ["BoltzTraP2 interpolated the bands from 35 irreducible k-points. The sums over the Fermi surface are at 300 K, without spin–orbit coupling. The plasma frequency is Drude's, unscreened. All electrons are taken to have one mean free path λ, which isn't calculated. Correlations that make electrons heavier are left out."], "structure": {"cell": {"a": 10.326}, "sites": [["Mg", "24d", 0, 0.25, 0.25], ["Al", "4a", 0, 0, 0], ["S", "8c", 0.25, 0.25, 0.25], ["S", "24e", 0.2362, 0, 0]], "relaxed_in": "r²SCAN", "starting_structure": "a calculated one from the Alexandria database"}, "values": {"plasma_frequency_eV": 1.91, "rms_fermi_velocity_1e5_m_per_s": 2.17, "resistivity_times_mean_free_path_1e-16_ohm_m2": 31.4}, "ground_state": {"method": "r²SCAN", "program": "dft", "energy_above_hull_meV_per_atom": 86, "magnetic_order": "none"}, "notes_on_the_results": {"notes": ["On their own k-mesh, these sums have 0.54 states per eV and atom at the Fermi level.", "The remaining notes are on the crystal's structure and ground state.", "The ground state's Fermi level lies about 0.2 eV below a gap of about 3.5 eV, with 1 hole between them for every 15 atoms."]}, "run_times": {"this_property": ["r²SCAN single point with band energies, 2 runs (15 atoms, 6×6×6 k-mesh): 10 s (bands at 20 k-points) and 12 s (bands at 35 k-points) on 4 vCPUs (AMD EPYC).", "r²SCAN single point with band energies (15 atoms, 6×6×6 k-mesh, bands at 320 k-points): 12 s on 16 vCPUs (AMD EPYC).", "BoltzTraP2, band interpolation and Boltzmann transport, 2 runs (15 atoms, 8 bands): 3 s (20 irreducible k-points) and 3 s (35 irreducible k-points) on 4 vCPUs (AMD EPYC).", "Together these used 5.1 vCPU-minutes."]}}